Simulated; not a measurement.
{"formula": "Pd2CuAl", "space_group": "I4/mmm", "property": "orbital make-up of the electronic states", "method": {"name": "r²SCAN, with Löwdin's projections of the states", "program": "our DFT code", "known_error": "In our tests on 61 crystals, our DFT code and VASP agreed within 0.05 eV on a centre and 1 point on a share nine times in ten, but another choice of orbitals often changes a share by 10 to 60% of itself, and typically moves a centre by 0.1 eV, or by 0.3 for an early metal's d and 0.7 for a metal's p."}, "notes": ["Our DFT code projects the states on free atoms' orbitals, made orthogonal by Löwdin's method, and our own script averages over energy, so counts and shares are approximate.", "A shell's centre is the mean energy of the middle 80% of its filled states, over all its element's atoms, and its marks are the means around their 10% and 90% points. Its count includes its share of the bonds, so a formally empty shell has one too.", "Energies are from the Fermi level, and states are counted down to −12 eV, or −17 for Al 3p. A shell may have gaps between its marks, so its centre is a mean and needn't be a level. Weight in a distant band can pull a mark far out, and the centre too.", "Densities of states are of both spins, and are converged to about 5%, except beside narrow peaks and in dips. Those at the Fermi level are averaged over about 0.1 eV, so beside a steep edge they take in its tail.", "The rest of the states lies in shells that aren't named, such as most elements' outer s, or in no orbital, as between the atoms. Most metals' empty p shells aren't projected on, so their neighbours' counts and shares take in part of that weight."], "structure": {"cell": {"a": 4.025, "c": 6.701}, "sites": [["Pd", "4d", 0, 0.5, 0.25], ["Cu", "2a", 0, 0, 0], ["Al", "2b", 0, 0, 0.5]], "relaxed_in": "r²SCAN", "starting_structure": "a calculated one from the Open Quantum Materials Database"}, "values": {"filled_shells": {"Pd 4d": {"electrons_per_atom": 9.4, "centre_eV": -3.66, "lower_mark_eV": -5.5, "upper_mark_eV": -1.7}, "Cu 3d": {"electrons_per_atom": 9.8, "centre_eV": -2.68, "lower_mark_eV": -4.5, "upper_mark_eV": -1.6}, "Al 3p": {"electrons_per_atom": 2.2, "centre_eV": -4.09, "lower_mark_eV": -6.7, "upper_mark_eV": -0.8}}, "states_at_the_fermi_level_per_eV_per_atom": 0.23, "mean_states_per_eV_per_atom_in_ranges_from_the_fermi_level": {"−1.5 to 0 eV": 0.43, "−0.3 to 0 eV": 0.23, "0 to 0.3 eV": 0.24, "0 to 1.5 eV": 0.31}, "shares_at_the_fermi_level_percent": {"Al 3p": 35, "Pd 4d": 28, "Cu 3d": 11, "the rest": 26}, "states_at_the_fermi_level_per_eV_per_atom_of_its_element": {"Pd 4d": 0.13, "Cu 3d": 0.099, "Al 3p": 0.32}}, "ground_state": {"method": "r²SCAN", "program": "our DFT code", "energy_above_hull_meV_per_atom": 0, "magnetic_order": "none"}, "notes_on_the_results": {"notes": ["Within 1.5 eV of the Fermi level the density of states, per eV and atom and averaged over about 0.1 eV, is highest (1.63) at the lower end of that range. Within 1.5 eV of the Fermi level it is lowest (0.22) at −0.10 eV."]}, "run_times": {"this_property": ["Our DFT code, r²SCAN single point with density of states (4 atoms, 11×11×11 k-mesh, 20×20×20 k-mesh for the density of states): 23 s on 4 vCPUs (AMD EPYC)."]}}